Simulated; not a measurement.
{"series": "Core levels after adsorption of chlorinating gases on bare amorphous InGaZnO₄", "what_changes": "the gas", "about": "These values are gathered from the members' own records, and the series may have further members that aren't given here. A pair of members is compared in the methods that have both. The methods disagree on it if two put it in opposite orders, each by more than any stated margin, and it's otherwise too close to tell if one is within that margin. Signs are counted likewise. A percentage is null where the mean size is within the margin. Agreement between methods doesn't show that they're right.", "quantities": [{"quantity": "Cl 2p3/2 binding energy from the clean face's vacuum level, in eV", "methods_and_checks": ["Plane-wave PAW DFT in VASP 6.6.1, as the difference of total energies with and without a core hole, corrected on a surface for the hole's periodic images. Each functional takes the same structure, which r²SCAN+rVV10 in our DFT code relaxed, mostly from a learned potential's proposal. Each element's binding energies are tied to one measured line, so the functionals' agreement on their size shows little, and it's their changes between members that test them. The runs have a frozen core, and on our test molecules r²SCAN's 2p shifts of Al, Si, P and S were on average 6 to 7% larger than all-electron PySCF's, by up to 0.6 eV, and some metals' were off by as large a share or more. A small shift whose initial- and final-state parts nearly cancel can be off by a larger one. A member with unlike atoms of an element gives the sort that its note names. Unless the quantity names an element, that atom can be of another element from one member to the next, as the one that binds comes first. Outside metals each face has its own zero, its vacuum level, so a change of binding energy between faces includes that of their potentials, and spectra wouldn't show it as it stands. Members can differ in their site and coverage, and their own records have the known errors."], "members": [{"member": "Cl2", "note": "2p3/2 of Cl in Cl2, bonded to Cl, and to O of the surface; its own record has a doubt; its sort is unchecked against measurements. Its energy was slow to settle, probably as electrons drifted into a level that the hole pulls down, so every functional's value may include some or all of that transfer. Its values, but for PBEsol's, are from a second start, which stops sooner, with less transfer of electrons, and where a transfer is real the first may be the better.", "HSE06": 206.59, "PBEsol": 206.11}, {"member": "BCl3", "note": "2p3/2 of Cl in BCl3, bonded to B, and to Zn of the surface; its own record has a doubt; its sort is unchecked against measurements", "r²SCAN": 205.16, "HSE06": 205.2, "PBEsol": 205.05}]}, {"quantity": "shift of the named atom's line from the free molecule's, in eV", "methods_and_checks": ["Plane-wave PAW DFT in VASP 6.6.1, as the difference of total energies with and without a core hole, corrected on a surface for the hole's periodic images. Each functional takes the same structure, which r²SCAN+rVV10 in our DFT code relaxed, mostly from a learned potential's proposal. Each element's binding energies are tied to one measured line, so the functionals' agreement on their size shows little, and it's their changes between members that test them. The runs have a frozen core, and on our test molecules r²SCAN's 2p shifts of Al, Si, P and S were on average 6 to 7% larger than all-electron PySCF's, by up to 0.6 eV, and some metals' were off by as large a share or more. A small shift whose initial- and final-state parts nearly cancel can be off by a larger one. A member with unlike atoms of an element gives the sort that its note names. Unless the quantity names an element, that atom can be of another element from one member to the next, as the one that binds comes first. Outside metals each face has its own zero, its vacuum level, so a change of binding energy between faces includes that of their potentials, and spectra wouldn't show it as it stands. Members can differ in their site and coverage, and their own records have the known errors."], "members": [{"member": "Cl2", "note": "2p3/2 of Cl in Cl2, bonded to Cl, and to O of the surface; counted from free Cl2's Cl bonded to Cl; its own record has a doubt; its sort is unchecked against measurements. Its energy was slow to settle, probably as electrons drifted into a level that the hole pulls down, so every functional's value may include some or all of that transfer. Its values, but for PBEsol's, are from a second start, which stops sooner, with less transfer of electrons, and where a transfer is real the first may be the better.", "HSE06": -1.3, "PBEsol": -1.8}, {"member": "BCl3", "note": "1s of B in BCl3, bonded to 3 Cl, and to O of the surface; counted from free BCl3's B bonded to 3 Cl; its own record has a doubt; its sort is unchecked against measurements", "r²SCAN": -1.02, "HSE06": -0.98, "PBEsol": -1.11}]}, {"quantity": "shift from the substrate's own line, of a surface atom that the species has changed, in eV", "methods_and_checks": ["Plane-wave PAW DFT in VASP 6.6.1, as the difference of total energies with and without a core hole, corrected on a surface for the hole's periodic images. Each functional takes the same structure, which r²SCAN+rVV10 in our DFT code relaxed, mostly from a learned potential's proposal. Each element's binding energies are tied to one measured line, so the functionals' agreement on their size shows little, and it's their changes between members that test them. The runs have a frozen core, and on our test molecules r²SCAN's 2p shifts of Al, Si, P and S were on average 6 to 7% larger than all-electron PySCF's, by up to 0.6 eV, and some metals' were off by as large a share or more. A small shift whose initial- and final-state parts nearly cancel can be off by a larger one. A member with unlike atoms of an element gives the sort that its note names. Unless the quantity names an element, that atom can be of another element from one member to the next, as the one that binds comes first. Outside metals each face has its own zero, its vacuum level, so a change of binding energy between faces includes that of their potentials, and spectra wouldn't show it as it stands. Members can differ in their site and coverage, and their own records have the known errors."], "members": [{"member": "Cl2", "note": "2p3/2 of surface Zn bonded to 3 O, and to Cl of the species; its own record has a doubt; its sort is unchecked against measurements", "r²SCAN": 0.36, "HSE06": 0.35, "PBEsol": 0.35}, {"member": "BCl3", "note": "2p3/2 of surface Zn bonded to 3 O, and to Cl of the species; its own record has a doubt; its sort is unchecked against measurements", "r²SCAN": 0.23, "HSE06": 0.23, "PBEsol": 0.24}], "agreement": {"margin": 0.1, "all methods": {"on_each_member's_sign": {"agree": 2, "disagree": 0}, "on_each_pair's_order": {"agree": 1, "disagree": 0}}, "HSE06 against r²SCAN": {"on_each_member's_sign": {"agree": 2, "disagree": 0}, "on_each_pair's_order": {"agree": 1, "disagree": 0}, "mean_difference": -0.005, "mean_absolute_difference_as_percent_of_the_mean_size": 1.7, "mean_absolute_difference_in_changes_between_members_as_percent_of_their_mean_size": 7.7}, "PBEsol against r²SCAN": {"on_each_member's_sign": {"agree": 2, "disagree": 0}, "on_each_pair's_order": {"agree": 1, "disagree": 0}, "mean_difference": 0.0, "mean_absolute_difference_as_percent_of_the_mean_size": 3.4, "mean_absolute_difference_in_changes_between_members_as_percent_of_their_mean_size": 15.4}}}]}